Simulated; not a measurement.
{"formula": "InGa2Sn3", "space_group": "Pn-3m", "property": "optical response and colour of a metal", "method": {"name": "r²SCAN", "program": "dft", "known_error": "In our tests on 21 metals, its reflectance near 633 nm missed the measured one by 4 percentage points in the median, but by 19 to 28 in copper, TiN and AuAl₂, and in an earlier test by 38 in VN."}, "notes": ["The spectrum is that of independent particles, without local fields or spin–orbit coupling. The free electrons' damping isn't calculated, but taken as 0.1 eV. The transitions between bands are smeared by 0.1 eV, and their lifetimes, which would smooth peaks and dips, are left out.", "A reflectance is a flat surface's at normal incidence, and the colour is that of its mirror reflection in daylight. They and ε are means over polarisations. The film is free-standing and has that mean ε, and the sunlight is AM1.5G. The sphere is far smaller than the wavelength, and a value for a range is a mean over photon energy. The dip is the lowest clear local minimum from 390 to 750 nm, and its place is only rough.", "The lowest plasmon is taken as the first energy at which ε₁ rises through zero with an ε₂ under 2, or under 5 if that zero is sharp. The strongest peak of energy loss can lie far higher. Over 8 eV ε₁ often grazes zero, so the plasmon can be many eV wide, and another zero could have counted. Its energy hasn't been tested against measurement.", "The remaining notes are on the crystal's structure and ground state.", "r²SCAN puts grey tin, the reference for Sn, about 0.1 eV per atom too far below white tin, the metal (against the real difference in Mehl et al., arXiv:2010.07168). So a metal's formation energy can be about 0.1 eV too high for each Sn atom, as our fit to measured intermetallics also finds, with a wide scatter. That changes its energy above the hull only where elemental Sn is a competing phase."], "structure": {"origin_choice": 2, "cell": {"a": 6.819}, "sites": [["In", "2a", 0.25, 0.25, 0.25], ["Ga", "4b", 0, 0, 0], ["Sn", "6d", 0.25, 0.75, 0.75]], "relaxed_in": "r²SCAN", "starting_structure": "a calculated one from the Alexandria database"}, "values": {"unscreened_plasma_energy_of_free_electrons_eV": 7.34, "lowest_plasmon_eV": 12.74, "interband_onset_eV": null, "reflectance_percent": {"450 nm": 72, "550 nm": 75, "633 nm": 80, "650 nm": 80}, "permittivity_at_633_nm": {"ε1": -25, "ε2": 20}, "dip_in_reflectance": {"wavelength_nm": 430, "reflectance_percent": 71}, "interband_ε2": {"0.5 eV": 126, "0.75 eV": 71, "1 eV": 43, "1.25 eV": 32, "1.5 eV": 26, "2 eV": 19, "3 eV": 14, "5 eV": 2.9}, "plasmonic_quality_−ε1/ε2_at_633_nm": 1.2, "colour_CIELAB": {"L*": 90, "a*": 2, "b*": 3, "C*": 3}, "sunlight_absorbed_by_an_opaque_piece_percent": 19, "daylight_through_a_10_nm_film_percent": 18, "absorption_of_a_small_sphere_in_water_um2_per_um3": {"400 to 700 nm": 9.7, "700 to 1350 nm": 1.9}, "mean_interband_ε2_from_800_to_2500_nm": 52}, "ground_state": {"method": "r²SCAN", "program": "dft", "energy_above_hull_meV_per_atom": 162, "magnetic_order": "none"}, "notes_on_the_results": {"notes": ["With the transitions between bands, the lowest plasmon lies at 12.74 eV, where the mean ε₁ rises through zero and ε₂, with the free electrons' part, is 0.14.", "The mean ε₂ of the transitions between bands is already over 1 at 0.3 eV, the lowest energy that is looked at, so no onset is given. A clear window, in which it stays under 1 just above the plasmon, is looked for only where the plasmon lies under 5 eV.", "The absorption of a small sphere of it in water has no strong, clear peak between 0.5 and 5 eV, but rises to 72 μm² per μm³ by 5 eV. The sphere's plasmon needs ε₁ near −3.5 and a small ε₂."]}, "run_times": {"this_property": ["r²SCAN single point with independent-particle optics (12 atoms, 256 k-points, 171 bands, k·p interpolation between the k-points): 2.6 min on 4 vCPUs (Intel Xeon)."]}}